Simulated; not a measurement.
{"formula": "V2FeRu3", "space_group": "P4/mmm", "property": "magnetocrystalline anisotropy and orbital moments", "method": {"name": "r²SCAN with spin–orbit coupling, in the projected form, by second variation, summed by tetrahedra", "program": "dft", "known_error": "On 20 ferromagnetic metals in our tests, given their measured structures and orders, it had the measured easy direction for 16 and the anisotropy constant within a factor of two for 10, but another order can reverse its sign. r²SCAN has no unique form for spins that can tilt. On 60 random magnets with small cells, in the DFT code but with smearing, older PAW data and coarser k-meshes, the spin–orbit part in its multicollinear form, which we trust less, differed from the projected form's by a median of 21%, and had the other sign for 6. In the projected form, second variation came within 10% of self-consistent runs for 56 of the 58 of those that had both."}, "notes": ["The anisotropy is for 0 K, and includes the dipolar energy. We haven't tested the orbital moments against measurements.", "An element's sites are numbered as they come in the structure.", "The remaining notes are on the crystal's structure and ground state.", "r²SCAN puts the magnetic metals Cr, Fe and Co too low in energy beside many of their compounds, so one that has been made can seem unstable, most of all where that element is among its competing phases.", "r²SCAN can give a metal moments that are too large, or that the real one lacks, and can choose the wrong order."], "structure": {"cell": {"a": 2.999, "c": 8.896}, "sites": [["V", "2g", 0, 0, 0.3263], ["Fe", "1a", 0, 0, 0], ["Ru", "1d", 0.5, 0.5, 0.5], ["Ru", "2h", 0.5, 0.5, 0.171]], "relaxed_in": "r²SCAN", "starting_structure": "a calculated one from the Alexandria database"}, "values": {"anisotropy_constant_MJ_per_m3": -1.01, "anisotropy_energy_meV_per_magnetic_atom": -0.5, "easy_plane_at_right_angles_to": "c", "direction_is_clear_of_the_k_point_error": true, "field_that_turns_it_out_of_the_plane_T": 4.8, "spin_magnetisation_T": 0.52, "orbital_moments_μB": {"spins along c": {"V": -0.003, "Fe": 0.063, "Ru1": 0.009, "Ru2": 0.023}, "spins along a": {"V": -0.009, "Fe": 0.063, "Ru1": 0.007, "Ru2": 0.025}}}, "ground_state": {"method": "r²SCAN", "program": "dft", "energy_above_hull_meV_per_atom": 3, "magnetic_order": "ferrimagnetic"}, "notes_on_the_results": {"notes": ["Spin–orbit coupling is added to the collinear state by second variation. In r²SCAN the spin moments within atomic spheres are V −0.47, Fe 3.37, Ru1 0.05, Ru2 0.65 μB. The magnetic atoms are taken to be those of Fe.", "The spins lie in the plane at right angles to c. Along c they cost 0.50 meV per magnetic atom more, so K = −1.01 MJ/m³, to within about 0.03 from the k-points and how they are summed.", "In meV per magnetic atom, the energy along a less that along c is made of −0.358 from spin–orbit coupling in second variation with smearing, +0.005 from removing the smearing and −0.151 from the dipolar fields between the atoms (without a sample's shape). Half the change in each element's spin–orbit energy is V −0.041, Fe −0.043, Ru −0.271. That splits what two elements cause together equally between them, and would add up to the first part if second order were exact.", "Orbital moments are means over a site's atoms, projected on orthogonalised (Löwdin) atomic orbitals, in second variation, and positive where parallel to the atom's spin.", "As a magnet it has no easy axis, and so no magnetic hardness.", "The dipolar part is summed over the spin density of the run without spin–orbit coupling. It leaves out each atom's field on itself, taking an atom to be all the points that lie nearest to it.", "In its projected form, r²SCAN sees the spin density only along the direction that is being tested, so a tilt of the spins away from that direction has no exchange field.", "The finest k-mesh has 3,888 points. The directions' energies are summed on it by tetrahedra, which have no smearing but converge more slowly with the k-mesh. The density, the spin and orbital moments and the elements' shares have a Gaussian smearing of 0.1 eV. The PAW data and the cutoff, of 561 eV, are the defaults of the DFT code."]}, "run_times": {"this_property": ["r²SCAN single point (6 atoms, 486 k-points, spin-polarised): 28 s on 4 vCPUs (Intel Xeon).", "NumPy and SciPy, dipolar sum over the spin density: 3 s on 4 vCPUs (Intel Xeon).", "r²SCAN single point with force-theorem magnetic anisotropy, continued from the converged state (6 atoms, 486 k-points, 3,888-point k-mesh for the non-self-consistent bands, spin-polarised): 3.2 min on 4 vCPUs (Intel Xeon).", "Together these used 15 vCPU-minutes."]}}